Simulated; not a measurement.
{"formula": "Zr2Cu2In", "space_group": "Cmmm", "property": "magnetic ground state among collinear orders", "method": {"name": "r²SCAN", "program": "dft", "known_error": "On metals with no moment on V to Ni or in an f shell in our tests, it told rightly whether a magnet has a net moment or is an antiferromagnet in 4 of 7, gave moments to 7 of 18 that have no magnetic order, and made weak magnets' moments several times too large. Its competing phases and elements may have used any of our builds. Put on one zero, their energies agreed within 0.13 meV per atom in nine of ten, but about one magnetic run in fifty ended in another state."}, "notes": ["The moments are spins alone, and a site's is that within a sphere whose radius is about 0.4 of its atom's shortest bond."], "caution": "Some of these results are doubtful; see the notes after them.", "values": {"magnetic_order": "antiferromagnetic", "kind_of_order_is_decided_in_this_method": true, "net_moment_μB_per_formula_unit": 0.0, "site_moments_μB": {"Zr": [0.21, -0.21], "Cu": [0.07, -0.07]}, "list_of_orders": [{"order": "the ground state's order (spins opposed in all of the Zr–Zr pairs at 3.57 Å and none at 3.74 Å)", "energy_meV_per_magnetic_atom": -13.7}, {"order": "spins opposed in all of the Zr–Zr pairs at 3.57 Å and all at 3.74 Å", "energy_meV_per_magnetic_atom": -5.5}, {"order": "spins opposed in all of the Zr–Zr pairs at 3.57 Å and half at 3.74 Å", "energy_meV_per_magnetic_atom": -5.1}, {"order": "parallel spins", "energy_meV_per_magnetic_atom": 0}]}, "structure": {"cell": {"a": 4.126, "b": 13.363, "c": 3.288}, "sites": [["Zr", "4i", 0, 0.1337, 0], ["Cu", "4j", 0, 0.3004, 0.5], ["In", "2c", 0.5, 0, 0.5]], "relaxed_in": "r²SCAN", "starting_structure": "a calculated one, made by putting other elements into a structure from the Materials Project or the Crystallography Open Database and relaxing it with the learned potential PET-OMat"}, "ground_state": {"method": "r²SCAN", "program": "dft", "energy_above_hull_meV_per_atom": 46}, "notes_on_the_results": {"notes": ["By their coarse meshes of k-points, the list's energies can be several meV off.", "The crystal lies 46 meV per atom above another structure of this formula, one from OQMD in space group P4_2/mnm.", "Spins are parallel out to 3.29 Å, and opposed in all of the Zr–Zr pairs at 3.57 Å and in none at 3.73 Å. The spins form (010) layers 3.1 to 3.6 Å apart, two up and two down. DFT often gives a metal weak moments that the real one lacks, so this one's may not be real.", "This is the lowest state found from 13 collinear starts. The list's distances and energies, per Zr, are from rougher runs with fewer k-points, on the structure relaxed from parallel spins. With the two compared states relaxed and with the full k-points, this state lies 16.2 meV per Zr below parallel spins. The list leaves out further states, from +3.1 up."]}}